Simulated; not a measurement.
{"formula": "Mg2FeGe2", "space_group": "C2/m", "property": "magnetic ground state among collinear orders", "method": {"name": "r²SCAN", "program": "dft", "known_error": "On metals of V to Ni other than oxides and halides in our tests, it told rightly whether a magnet has a net moment or is an antiferromagnet in 82 of 96, made strong magnets' net moments 14% too large on average, and gave moments to 13 of 22 that have no magnetic order. Its competing phases and elements may have used any of our builds. Put on one zero, their energies agreed within 0.13 meV per atom in nine of ten, but about one magnetic run in fifty ended in another state."}, "notes": ["The moments are spins alone, and a site's is that within a sphere whose radius is about 0.4 of its atom's shortest bond.", "r²SCAN puts the magnetic metals Cr, Fe and Co too low in energy beside many of their compounds, so one that has been made can seem unstable, most of all where that element is among its competing phases.", "Plain r²SCAN's moments in the antiferromagnetic metals that we tested were about right where the measured ones are large, but 1 to 2 μB too high where those are about 2 μB or less. Plain r²SCAN also gives moments, small or large, to many metals that have no magnetic order."], "caution": "Some of these results are doubtful; see the notes after them.", "values": {"magnetic_order": "antiferromagnetic", "kind_of_order_is_decided_in_this_method": true, "net_moment_μB_per_formula_unit": 0.0, "site_moments_μB": {"Fe": [2.33, -2.33]}, "list_of_orders": [{"order": "the ground state's order (spins opposed in half of the Fe–Fe pairs at 3.06 Å, none at 4.78 Å, all at 6.03 Å and all at 6.37 Å)", "energy_meV_per_magnetic_atom": -45}, {"order": "spins opposed in all of the Fe–Fe pairs at 3.06 Å, all at 4.78 Å, all at 6.03 Å and none at 6.37 Å", "energy_meV_per_magnetic_atom": -38}, {"order": "spins opposed in half of the Fe–Fe pairs at 3.06 Å, all at 4.78 Å, all at 6.03 Å and none at 6.37 Å", "energy_meV_per_magnetic_atom": -37}, {"order": "spins opposed in half of the Fe–Fe pairs at 3.06 Å, all at 4.78 Å, none at 6.03 Å and none at 6.37 Å", "energy_meV_per_magnetic_atom": -36}, {"order": "parallel spins", "energy_meV_per_magnetic_atom": 0}]}, "structure": {"cell": {"a": 9.952, "b": 4.158, "c": 9.634, "beta": 118.61}, "sites": [["Mg", "4i", 0.0001, 0, 0.171], ["Mg", "4i", 0.1861, 0, 0.6015], ["Fe", "4i", 0.2784, 0, 0.1354], ["Ge", "4i", 0.3499, 0, 0.9271], ["Ge", "4i", 0.4795, 0, 0.6224]], "relaxed_in": "r²SCAN", "starting_structure": "a calculated one from the Alexandria database"}, "ground_state": {"method": "r²SCAN", "program": "dft", "energy_above_hull_meV_per_atom": 125}, "notes_on_the_results": {"notes": ["By their coarse meshes of k-points, the list's energies can be several meV off.", "Spins are opposed in half of the Fe–Fe pairs at 3.17 Å and in all at 4.16 Å. The spins form (110) layers 1.7 to 2.1 Å apart, two up and two down.", "This is the lowest state found from 19 collinear starts. The list's distances and energies, per Fe, are from rougher runs with fewer k-points, on the structure relaxed from parallel spins. With the two compared states relaxed and with the full k-points, this state lies 66 meV per Fe below parallel spins. The list leaves out further states, from −35 up.", "In its magnetic order, a distortion strains the crystal by up to 0.5% and shifts atoms by up to 0.03 Å, which is averaged out in the structure that is given."]}}